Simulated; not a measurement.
{"formula": "Rb5AuOBr2", "space_group": "Cmcm", "property": "Mössbauer parameters", "of": {"nucleus": "197Au"}, "method": {"name": "r²SCAN+rVV10", "program": "dft", "known_error": "Those of linear gold(I) were 11 to 38% too small, and those of square-planar gold(III) up to 1.9 mm/s off, most of all where the measured one is near zero."}, "notes": ["Spin–orbit coupling is left out, which can move the gradients at and beside Au. In our tests it moved some heavy elements' by next to nothing, and Bi's in Bi₂Se₃ by over half.", "The line was fitted to shifts from −1.47 to +2.45 mm/s, so one outside that range may be further off.", "The remaining notes are on the crystal's structure and ground state.", "In our tests on compounds of Rh, Ir, Pd, Pt or Au with oxygen or a halogen, the gap in r²SCAN+rVV10 was typically 30 to 50% narrower than HSE06's, which may itself be too wide."], "values": {"sites": {"Au": {"isomer_shift_mm_per_s": null, "quadrupole_splitting_mm_per_s": -0.74, "Vzz_1e21_V_per_m2": -6.97, "asymmetry": 0.19, "Vzz_axis": "along a"}}}, "structure": {"cell": {"a": 4.286, "b": 22.273, "c": 12.979}, "sites": [["Rb", "4a", 0, 0, 0], ["Rb", "4c", 0, 0.1434, 0.25], ["Rb", "4c", 0, 0.3841, 0.25], ["Rb", "8f", 0, 0.2288, 0.6135], ["Au", "4c", 0, 0.9942, 0.25], ["O", "4c", 0, 0.2644, 0.25], ["Br", "8f", 0, 0.3747, 0.5236]], "relaxed_in": "r²SCAN+rVV10", "starting_structure": "a calculated one from the Alexandria database"}, "ground_state": {"method": "r²SCAN+rVV10", "program": "dft", "energy_above_hull_meV_per_atom": 67, "magnetic_order": "none"}, "notes_on_the_results": {"notes": ["The parameters are for atoms at rest. Velocities are for the γ ray of 77.3 keV. The splitting has the sign of eQVzz, for the ground level's tabulated quadrupole moment Q of +547 mb (Stone, IAEA, INDC(NDS)-0833, 2021).", "At Au the isomer shift comes out as +8.99 mm/s.", "By Löwdin's projections in the DFT code, Au's d orbitals hold 9.96 electrons, and dxy + dx²−y² − (dxz + dyz)/2 − dz² is −0.01, with z along the axis of Vzz. These counts move charge from anions to cations, so they compare only between sites with like neighbours, and to about 0.03 electron. A positive imbalance makes Vzz more positive, but uneven p orbitals, which aren't counted, often outweigh it.", "The isomer shift is against a source in Pt, from the density at the nucleus by a straight line that is fitted to the measured shifts of 12 sites. It misses those by nearly a fifth of their range, so the shift isn't given as a value."]}, "run_times": {"this_property": ["r²SCAN+rVV10 single point with electric field gradients (18 atoms, 81 k-points): 52 s on 4 vCPUs (Intel Xeon).", "r²SCAN+rVV10 single point (18 atoms, 81 k-points): 23 s on 16 vCPUs (Intel Xeon).", "Together these used 9.6 vCPU-minutes."]}}